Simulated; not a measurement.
{"property": "binding energies and charge levels of a defect pair", "host": "α-quartz SiO₂", "formula": "SiO2", "space_group": "P3_221", "defect": "C on a site of O next to Mg on a site of Si", "symbol": "C_O–Mg_Si", "method": "The defects' values and the gaps are calculated by DFT, and not measured. The main ones are the hybrid HSE06's, with PBE0's and r²SCAN's beside them where those were obtained. The program is the DFT code, a plane-wave PAW code, at 420 eV, with one mean-value k-point in each supercell. In every functional the cell is held at r²SCAN's lattice, and the host's sites and the distances between them are r²SCAN's. At each charge r²SCAN relaxed many starts in the small cell (sites, bonds made or broken, spins and random moves), and the best of those in the main cell. HSE06 then relaxed the best few at the charges that might be stable, with further starts where a carrier might settle on one atom. PBE0, whose gap is wider, relaxed HSE06's lowest states again. Charged cells have Kumagai and Oba's correction (Phys. Rev. B 89, 195205), by our own code, with the static permittivity. Band edges are the perfect crystal's in the same functional, a hybrid's from a coarse mesh plus r²SCAN's change to a fine one, and they aren't shifted to the measured gap. As a check of the size, r²SCAN's lowest structures were relaxed again in the large cell. There is no spin–orbit coupling, dispersion term or vibrational energy. Each run's spin is collinear and fixed. Open shells with no net spin were tried only on dangling bonds in a covalent crystal, or where some moments had turned over by themselves. Holes on separate anions were mostly tried only with parallel spins, so their net spin is undecided.", "known_error": "Against 60 measured levels of pairs, most of them in Si and none a deep one in an oxide, this method's HSE06 missed by 0.09 eV on average and by at most 0.42, so close levels or spins may be in the wrong order, and 14 of the 60 came out metastable or at or beyond a band's edge. Against 18 measured binding energies HSE06 missed by 0.21 eV on average and by at most 0.74, nearly always binding too strongly. Other functionals' values weren't checked against measurements. Levels in wide-gap oxides and nitrides are probably less sure, since they move with the share of exact exchange. The large cell moved about 95% of r²SCAN's levels and bindings by 0.09 eV or less, though it tends to move a layered host's further. Searching 61 defects again, with three times the random moves, found a lower state in HSE06 for 5 of them, by 0.2 to 0.5 eV, and at 7 of 183 stable charges.", "definitions": "The two parts are nearest neighbours of their kinds of site, except where an atom has left its site and joins them, and an interstitial lies beside its partner or on an atom beside it. A binding energy is the separate parts' energy less the pair's, so it's positive where they attract. At a fixed charge the parts share it in the cheapest way that their counted states allow, which may leave a hole (h⁺) or an electron (e⁻) to the crystal. At a given Fermi level each has its own stable charge, and electrons come and go at that level. A neutral defect is the lowest of its neutral state and its charged ones with their carriers given to the crystal, at the band's edge or self-trapped. Each charge has the lowest sites, shape and spin that were found for it, so a level may join states on unlike sites. Levels are thermodynamic. Stable charges, structures and unlabelled values are HSE06's. A level at or just beyond an edge is of a localised state, and may lie inside the real gap, above all where HSE06's is too narrow. Another functional's values are for the same charges, from its own valence band, and may lie outside its own gap. They're left out where no such state was obtained in it, or its lowest isn't counted. A state isn't counted if a carrier has over 30% of its weight spread on the far half of the atoms, so shallow, hydrogen-like levels are missing, and such a donor or acceptor shows as charged across the gap. Nor is one in which the host breaks down at an extreme charge, by joining its anions with more holes than the parts bring or by further atoms leaving their sites, though most that have a milder charge's shape do count, as do most pairs with v_O at +2. Such states weren't searched in full. A state's energy is its cell's less the perfect cell's, with its electrons exchanged at the valence band's top and no reservoir for its atoms. Its nearest atoms are in Å from its middle. An atom's moment is the spin in its share of the cell, which can be a neighbour's dangling bond's. A small v is a vacancy.", "notes_with_values_in_HSE06_unless_they_name_another_method": ["Some of these results are doubtful; see the notes after them."], "band_gap_eV": {"HSE06": 7.78, "PBE0": 8.55, "r2SCAN": 6.6}, "binding_energies": {"at_fixed_charge": [{"reaction": "C_O(+2) + Mg_Si(0) → C_O–Mg_Si(+2)", "binding_eV": {"HSE06": 8.68, "PBE0": 8.68, "r2SCAN": 8.19, "r2SCAN_in_the_large_cell": 8.51}}, {"reaction": "C_O(+2) + Mg_Si(-1) → C_O–Mg_Si(+1)", "binding_eV": {"HSE06": 7.66, "PBE0": 7.67, "r2SCAN": 7.24, "r2SCAN_in_the_large_cell": 7.4}}, {"reaction": "C_O(0) + Mg_Si(0) → C_O–Mg_Si(0)", "binding_eV": {"HSE06": 5.0, "PBE0": 5.0, "r2SCAN": 4.63, "r2SCAN_in_the_large_cell": 4.67}}, {"reaction": "C_O(0) + Mg_Si(-1) → C_O–Mg_Si(-1)", "binding_eV": {"HSE06": 1.99, "PBE0": 1.99, "r2SCAN": 1.47, "r2SCAN_in_the_large_cell": 1.49}}, {"reaction": "C_O(0) + Mg_Si(-2) → C_O–Mg_Si(-2)", "binding_eV": {"HSE06": -0.59, "PBE0": -0.59, "r2SCAN": -0.61, "r2SCAN_in_the_large_cell": -0.62}}, {"reaction": "C_O(-1) + Mg_Si(-2) → C_O–Mg_Si(-3)", "binding_eV": {"HSE06": -1.92, "PBE0": -1.93, "r2SCAN": -1.91, "r2SCAN_in_the_large_cell": -1.9}}, {"reaction": "C_O(-2) + Mg_Si(-2) → C_O–Mg_Si(-4)", "binding_eV": {"HSE06": -3.93, "PBE0": -3.93, "r2SCAN": -3.87, "r2SCAN_in_the_large_cell": -4.0}}], "by_fermi_level_in_HSE06": [{"fermi_level": "the valence band's top", "reaction": "C_O(+2) + Mg_Si(+1) + e⁻ → C_O–Mg_Si(+2)", "doubt": "Undecided, since in HSE06 it would move by -0.9 eV with the rearranged states that aren't counted.", "binding_eV": {"HSE06": 7.52}}, {"fermi_level": "mid-gap", "reaction": "C_O(0) + Mg_Si(-2) → C_O–Mg_Si(+1) + 3 e⁻", "binding_eV": {"HSE06": 2.92}}, {"fermi_level": "the conduction band's bottom", "reaction": "C_O(-2) + Mg_Si(-2) → C_O–Mg_Si(-4)", "binding_eV": {"HSE06": -3.93}}], "between_neutral_defects_in_HSE06": {"binding_eV": {"HSE06": 5.0}, "with_their_carriers_in_the_crystal": []}}, "stable_charges_in_HSE06": [2, 1, 0, -1, -2, -3, -4], "charge_transition_levels": [{"transition": "(+2/+1)", "above_valence_band_eV": {"HSE06": 3.17, "PBE0": 3.55, "r2SCAN": 2.14, "r2SCAN_in_the_large_cell": 2.3}, "below_conduction_band_in_HSE06_eV": 4.62}, {"transition": "(+1/0)", "above_valence_band_eV": {"HSE06": 4.44, "PBE0": 4.83, "r2SCAN": 3.4, "r2SCAN_in_the_large_cell": 3.54}, "below_conduction_band_in_HSE06_eV": 3.34}, {"transition": "(0/-1)", "above_valence_band_eV": {"HSE06": 5.14, "PBE0": 5.55, "r2SCAN": 4.36, "r2SCAN_in_the_large_cell": 4.37}, "below_conduction_band_in_HSE06_eV": 2.64}, {"transition": "(-1/-2)", "above_valence_band_eV": {"HSE06": 5.6, "PBE0": 5.99, "r2SCAN": 4.54, "r2SCAN_in_the_large_cell": 4.55}, "below_conduction_band_in_HSE06_eV": 2.18}, {"transition": "(-2/-3)", "above_valence_band_eV": {"HSE06": 6.45, "PBE0": 6.85, "r2SCAN": 5.53, "r2SCAN_in_the_large_cell": 5.52}, "below_conduction_band_in_HSE06_eV": 1.34}, {"transition": "(-3/-4)", "above_valence_band_eV": {"HSE06": 7.67, "PBE0": 8.08, "r2SCAN": 6.84, "r2SCAN_in_the_large_cell": 6.93}, "below_conduction_band_in_HSE06_eV": 0.11}], "parts_alone": {"C_O": {"stable_charges_in_HSE06": [2, 0, -1, -2], "charge_transition_levels": [{"transition": "(+2/0)", "above_valence_band_eV": {"HSE06": 1.96, "PBE0": 2.35, "r2SCAN": 0.99, "r2SCAN_in_the_large_cell": 1.0}, "below_conduction_band_in_HSE06_eV": 5.82}, {"transition": "(0/-1)", "above_valence_band_eV": {"HSE06": 5.11, "PBE0": 5.51, "r2SCAN": 4.23, "r2SCAN_in_the_large_cell": 4.25}, "below_conduction_band_in_HSE06_eV": 2.68}, {"transition": "(-1/-2)", "above_valence_band_eV": {"HSE06": 5.67, "PBE0": 6.07, "r2SCAN": 4.89, "r2SCAN_in_the_large_cell": 4.83}, "below_conduction_band_in_HSE06_eV": 2.11}], "levels_of_metastable_charges_between": [{"transition": "(+2/+1)", "above_valence_band_eV": {"HSE06": 2.23, "PBE0": 2.62, "r2SCAN": 1.33, "r2SCAN_in_the_large_cell": 1.32}, "below_conduction_band_in_HSE06_eV": 5.55}, {"transition": "(+1/0)", "above_valence_band_eV": {"HSE06": 1.69, "PBE0": 2.08, "r2SCAN": 0.66, "r2SCAN_in_the_large_cell": 0.67}, "below_conduction_band_in_HSE06_eV": 6.1}]}, "Mg_Si": {"stable_charges_in_HSE06": [1, 0, -1, -2], "charge_transition_levels": [{"transition": "(+1/0)", "above_valence_band_eV": {"HSE06": 1.17, "r2SCAN": 0.16, "r2SCAN_in_the_large_cell": 0.15}, "below_conduction_band_in_HSE06_eV": 6.62}, {"transition": "(0/-1)", "above_valence_band_eV": {"HSE06": 2.14, "PBE0": 2.54, "r2SCAN": 1.19, "r2SCAN_in_the_large_cell": 1.19}, "below_conduction_band_in_HSE06_eV": 5.65}, {"transition": "(-1/-2)", "above_valence_band_eV": {"HSE06": 3.03, "PBE0": 3.41, "r2SCAN": 2.46, "r2SCAN_in_the_large_cell": 2.44}, "below_conduction_band_in_HSE06_eV": 4.76}]}}, "states": [{"method": "HSE06", "charge": 2, "stable_for_fermi_levels_eV": [0.0, 3.17], "net_spin_μB": 0, "structure": "One C lies 0.48 Å from a 4-fold site of Si, with 3 O at 1.35 to 1.48 Å and 1 Si at 2.16 Å. One Mg lies between the sites, with 6 O at 1.99 to 2.30 Å. A 2-fold site of O is empty, 1.18 Å from the C and 3.76 Å from the Mg. Those two atoms are 2.76 Å apart.", "energy_eV": {"HSE06": -970.569}, "of_which_Kumagai_Oba_correction_eV": 1.468, "nearest_atoms": ["C 0.66 0.02 0.01", "Mg -1.91 0.32 -0.97", "Si 1.55 -1.47 1.29", "O 1.49 0.68 -0.84", "O -0.36 0.91 0.53", "O -0.28 -0.81 -0.80", "O -3.77 1.07 -1.36", "O 0.42 -1.97 2.31", "O -1.17 3.40 0.59"]}, {"method": "HSE06", "charge": 1, "stable_for_fermi_levels_eV": [3.17, 4.44], "net_spin_μB": 1, "structure": "One C lies 0.91 Å from a 2-fold site of O, with 2 O at 1.34 to 1.44 Å and 1 Si at 1.99 Å. One Mg lies between the sites, with 4 O at 1.82 to 2.08 Å. A 4-fold site of Si is empty, 1.16 Å from the C and 2.08 Å from the Mg. Those two atoms are 2.89 Å apart. Its largest moments, in μB, are 0.72 on C and 0.12 on O.", "energy_eV": {"HSE06": -967.402}, "of_which_Kumagai_Oba_correction_eV": 0.363, "nearest_atoms": ["C 1.27 0.21 0.15", "Mg -1.57 -0.30 0.32", "O 0.04 0.82 0.60", "O 1.59 0.57 -1.09", "O -0.82 -1.27 -1.02", "Si 1.75 -1.52 1.01", "O -1.90 -1.60 1.91", "O -3.62 -0.64 0.52", "O 0.57 -1.93 2.06"], "next_state_found": {"method": "HSE06", "higher_by_eV": {"HSE06": 0.08}, "net_spin_μB": 1, "structure": "One C lies 0.90 Å from a 4-fold site of Si, with 2 O at 1.33 to 1.42 Å and 1 Si at 1.92 Å. One Mg lies between the sites, with 5 O at 1.86 to 2.33 Å. A 2-fold site of O is empty, 1.23 Å from the C and 2.31 Å from the Mg. Those two atoms are 2.68 Å apart. Its largest moments, in μB, are 0.68 on C and 0.11 on O."}}, {"method": "HSE06", "charge": 0, "stable_for_fermi_levels_eV": [4.44, 5.14], "net_spin_μB": 2, "structure": "One C lies 0.50 Å from a 2-fold site of O, with 1 O at 1.35 Å and 1 Si at 1.84 Å. One Mg lies between the sites, with 4 O at 1.84 to 2.21 Å. A 4-fold site of Si is empty, 1.53 Å from the C and 1.36 Å from the Mg. Those two atoms are 2.84 Å apart. Its largest moments, in μB, are 1.55 on C and 0.18 on O.", "energy_eV": {"HSE06": -962.963}, "of_which_Kumagai_Oba_correction_eV": 0, "nearest_atoms": ["C 0.79 -0.27 1.18", "Mg -0.87 0.35 -1.03", "O -0.33 0.45 1.03", "O 0.86 0.66 -1.59", "O -1.21 -1.45 -0.83", "Si 1.42 -1.95 1.65", "O -1.80 1.74 -2.48", "O -1.32 2.83 0.55", "O -2.90 5.03 0.86"], "next_state_found": {"method": "HSE06", "higher_by_eV": {"HSE06": 0.07}, "net_spin_μB": 0, "structure": "One C lies between the sites, with 1 O at 1.29 Å, 1 Si at 1.92 Å and 1 Mg at 2.16 Å. One Mg lies between the sites, with 3 O at 1.84 to 2.27 Å and 1 C at 2.16 Å. A 2-fold site of O is empty, 1.10 Å from the C and 1.80 Å from the Mg. A 4-fold site of Si is empty, 1.22 Å from the C and 1.33 Å from the Mg. The two empty sites are 1.61 Å apart. Those two atoms are 2.16 Å apart."}}, {"method": "HSE06", "charge": -1, "stable_for_fermi_levels_eV": [5.14, 5.6], "net_spin_μB": 1, "structure": "One C lies between the sites, with 1 O at 1.40 Å, 1 Si at 1.79 Å and 1 Mg at 2.07 Å. One Mg lies between the sites, with 3 O at 1.85 to 2.42 Å and 1 C at 2.07 Å. A 2-fold site of O is empty, 1.09 Å from the C and 1.70 Å from the Mg. A 4-fold site of Si is empty, 1.30 Å from the C and 1.14 Å from the Mg. The two empty sites are 1.61 Å apart. Those two atoms are 2.07 Å apart. Its largest moments, in μB, are 0.74 on C and 0.10 on O.", "energy_eV": {"HSE06": -957.82}, "of_which_Kumagai_Oba_correction_eV": 0.358, "nearest_atoms": ["C -0.16 -0.21 -0.92", "Mg 0.31 0.14 1.06", "O 0.06 -1.54 -1.29", "Si -1.18 1.00 -1.76", "O 2.13 -0.14 1.03", "O -0.80 -1.09 1.93", "O -1.87 2.04 -0.68"], "next_state_found": {"method": "HSE06", "higher_by_eV": {"HSE06": 0.06}, "net_spin_μB": 1, "structure": "One C lies between the sites, with 1 O at 1.45 Å and 2 Si at 1.91 to 2.15 Å. One Mg lies between the sites, with 4 O at 1.83 to 2.40 Å. A 2-fold site of O is empty, 1.12 Å from the C and 2.71 Å from the Mg. A 4-fold site of Si is empty, 2.09 Å from the C and 1.09 Å from the Mg. The two empty sites are 1.62 Å apart. Those two atoms are 3.04 Å apart. Its largest moments, in μB, are 0.80 on C."}}, {"method": "HSE06", "charge": -2, "stable_for_fermi_levels_eV": [5.6, 6.45], "net_spin_μB": 2, "structure": "One Mg lies 0.35 Å from a 4-fold site of Si, with 3 O at 1.88 to 1.89 Å and 1 C at 2.09 Å. One C lies 0.35 Å from a 2-fold site of O, with 1 Si at 1.78 Å and 1 Mg at 2.09 Å. Those two atoms are 2.09 Å apart. Its largest moments, in μB, are 1.63 on C and 0.12 on Si.", "energy_eV": {"HSE06": -952.216}, "of_which_Kumagai_Oba_correction_eV": 1.407, "nearest_atoms": ["Mg 0.56 0.42 -0.77", "C -0.56 -0.42 0.77", "Si -2.23 -0.05 1.25", "O 2.32 0.66 -0.15", "O -0.28 2.04 -1.25", "O 0.36 -0.79 -2.21"], "next_state_found": {"method": "HSE06", "higher_by_eV": {"HSE06": 0.17}, "net_spin_μB": 2, "structure": "One C lies 0.43 Å from a 2-fold site of O, with 1 Si at 1.77 Å and 1 Mg at 2.06 Å. One Mg lies on a 4-fold site of Si, with 3 O at 1.88 to 1.90 Å and 1 C at 2.06 Å. Those two atoms are 2.06 Å apart. Its largest moments, in μB, are 1.62 on C and 0.11 on Si."}}, {"method": "HSE06", "charge": -3, "stable_for_fermi_levels_eV": [6.45, 7.67], "net_spin_μB": 1, "structure": "One Si lies between the sites, with 3 O at 1.62 to 1.64 Å and 1 C at 1.80 Å. One Mg lies 0.31 Å from a 4-fold site of Si, with 3 O at 1.88 to 1.90 Å and 1 C at 2.14 Å. One C lies 0.52 Å from a 2-fold site of O, with 2 Si at 1.76 to 1.80 Å and 1 Mg at 2.14 Å. A 4-fold site of Si is empty, 1.30 Å from the Si, 4.51 Å from the Mg and 3.10 Å from the C. Its largest moments, in μB, are 0.80 on C.", "energy_eV": {"HSE06": -945.77}, "of_which_Kumagai_Oba_correction_eV": 3.025, "nearest_atoms": ["Si -0.52 -0.19 -0.76", "Mg 1.14 0.69 2.03", "C 0.78 -0.64 0.39", "O 0.13 -0.13 -2.24", "O -1.20 1.23 -0.29", "O -1.76 -1.27 -0.83", "Si 1.99 -1.88 0.08", "O -2.30 0.86 -3.07", "O 2.95 0.82 2.53", "O 0.54 2.39 1.44", "O 0.11 -0.09 3.41"], "next_state_found": {"method": "HSE06", "higher_by_eV": {"HSE06": 0.04}, "net_spin_μB": 1, "structure": "One Si lies between the sites, with 3 O at 1.63 to 1.64 Å and 1 C at 1.80 Å. One Mg lies on a 4-fold site of Si, with 3 O at 1.87 to 1.90 Å and 1 C at 2.13 Å. One C lies 0.56 Å from a 2-fold site of O, with 2 Si at 1.76 to 1.80 Å and 1 Mg at 2.13 Å. A 4-fold site of Si is empty, 1.27 Å from the Si, 4.48 Å from the Mg and 3.07 Å from the C. Its largest moments, in μB, are 0.80 on C."}}, {"method": "HSE06", "charge": -4, "stable_for_fermi_levels_eV": [7.67, 7.78], "net_spin_μB": 0, "structure": "One Si lies between the sites, with 3 O at 1.66 to 1.68 Å and 1 C at 1.71 Å. One O lies between the sites, with 2 Si at 1.59 to 1.84 Å. One C lies 0.56 Å from a 2-fold site of O, with 2 Si at 1.69 to 1.71 Å and 1 Mg at 2.09 Å. One Mg lies on a 4-fold site of Si, with 3 O at 1.90 to 1.93 Å and 1 C at 2.09 Å. A 4-fold site of Si is empty, 1.39 Å from the Si, 2.57 Å from the O and 3.10 Å from the C. A 2-fold site of O is empty, 3.00 Å from the Si, 1.39 Å from the O and 4.70 Å from the C. The two empty sites are 1.62 Å apart. Of the host's other atoms, these have drawn together: Si–Si from 3.06 to 2.46 Å.", "energy_eV": {"HSE06": -938.095}, "of_which_Kumagai_Oba_correction_eV": 5.23, "nearest_atoms": ["Si 0.05 -0.44 -0.42", "O 1.11 1.39 2.81", "C -0.30 -1.76 -1.45", "Mg -1.47 -1.42 -3.14", "O -0.25 -0.64 1.20", "Si 1.62 2.88 2.64", "O 1.62 0.16 -0.31", "O -0.78 0.96 -0.82", "Si 0.27 -3.34 -1.21", "Si 2.56 0.95 3.85", "O -2.61 -2.79 -3.80", "O -2.61 0.06 -2.66", "O -0.33 -0.88 -4.61", "O 2.85 2.65 3.68"], "next_state_found": {"method": "HSE06", "higher_by_eV": {"HSE06": 0.04}, "net_spin_μB": 0, "structure": "One Si lies between the sites, with 3 O at 1.66 to 1.68 Å and 1 C at 1.72 Å. One Mg lies on a 4-fold site of Si, with 3 O at 1.91 to 1.93 Å and 1 C at 2.06 Å. One C lies 0.53 Å from a 2-fold site of O, with 2 Si at 1.69 to 1.72 Å and 1 Mg at 2.06 Å. A 4-fold site of Si is empty, 1.38 Å from the Si, 4.45 Å from the Mg and 3.10 Å from the C."}}], "search": {"charges_tried": [-6, -5, -4, -3, -2, -1, 0, 1, 2, 3, 4], "r2SCAN_relaxations_in_the_small_cell": 641, "r2SCAN_relaxations_in_the_main_cell": 87, "HSE06_relaxations": 32}, "host_crystal": {"lattice": "relaxed in r²SCAN", "primitive_cell_Å": ["4.9208 0.0000 0.0000", "-2.4604 4.2615 0.0000", "0.0000 0.0000 5.4165"], "atoms_Å": ["Si 2.3079 0.0000 3.6110", "Si -1.1539 1.9987 1.8055", "Si 1.3064 2.2628 0.0000", "O -1.0889 3.1153 2.9720", "O 0.3069 1.7608 1.1665", "O 0.7820 3.6469 4.7775", "O 3.2424 0.6146 2.4444", "O 1.3715 1.1462 4.2499", "O 2.7673 2.5007 0.6389"], "static_permittivity_in_r2SCAN_xx_yy_zz": [4.4, 4.4, 4.6], "supercells": {"small": {"atoms": 72, "nearest_image_Å": 10.1}, "main": {"atoms": 144, "nearest_image_Å": 13, "matrix": [[-2, 1, 0], [-2, -3, 0], [2, 1, 2]], "k_point": [0.23, -0.23, -0.25]}, "large": {"atoms": 288, "nearest_image_Å": 16.9}}}, "notes_on_the_results": {"notes_with_values_in_HSE06_unless_they_name_another_method": ["C_O–Mg_Si(+2) has rearranged so that the C lies 0.48 Å from a site of Si, so its binding and levels aren't those of a plain pair on nearest sites.", "C_O–Mg_Si(+2) moves, in r²SCAN, by -0.37 eV in the large cell, so its energy isn't converged with the size.", "C_O–Mg_Si(+1) moves, in r²SCAN, by -0.21 eV in the large cell, so its energy isn't converged with the size.", "C_O–Mg_Si(0) has another spin within 0.1 eV, so its spin is undecided.", "C_O–Mg_Si(-3) has a charge correction of 3.0 eV, so its energy is less sure.", "C_O–Mg_Si(-3) fits a point charge poorly, so its correction may be off by 0.2 eV, by a rough estimate.", "C_O–Mg_Si(-4) has a charge correction of 5.2 eV, so its energy is less sure.", "C_O–Mg_Si(-4) fits a point charge poorly, so its correction may be off by 0.3 eV, by a rough estimate.", "No state of C_O–Mg_Si(+3) was found, as each relaxation that ended had changed it into other defects or distorted the whole cell.", "C_O–Mg_Si(+4) has a state in which atoms of the host have joined or left their sites, which isn't counted, whether the host or a guest holds the further holes. It would lie under the less positive charges for a Fermi level below 1.56 eV.", "C_O(+3) has a state in which atoms of the host have joined or left their sites, which isn't counted, whether the host or a guest holds the further holes. It would lie under the less positive charges for a Fermi level below 0.35 eV.", "C_O(+4) has a state in which atoms of the host have joined or left their sites, which isn't counted, whether the host or a guest holds the further holes. It would lie under the less positive charges for a Fermi level below 1.23 eV.", "Mg_Si(+1) has more of the host's atoms off their sites than at -2, so its further carriers may be held by the rearranged host as much as by the defect.", "Mg_Si(+1) wasn't searched in full, and its shape wasn't carried to further charges or to pairs, so a pair's binding against it may be too weak.", "Mg_Si(0) has more of the host's atoms off their sites than at -2, so its further carriers may be held by the rearranged host as much as by the defect.", "Mg_Si(+2) has a state in which atoms of the host have joined or left their sites to take the further holes, which isn't counted. It would lie under the less positive charges for a Fermi level below 1.37 eV."]}, "run_times": ["search of many r²SCAN relaxations, four at a time, in the small cell, 15 runs (72 atoms): 706 to 2,058 s each on 16 vCPUs (AMD EPYC).", "r²SCAN relaxation, in the main cell, 88 runs: 29 to 360 s each on 8 vCPUs (AMD EPYC, Intel Xeon).", "HSE06 band edges, in the primitive cell (9 atoms): 14 s on 32 vCPUs (AMD EPYC).", "r²SCAN band edges, in the primitive cell, 2 runs (9 atoms): 5 to 16 s each on 32 vCPUs (AMD EPYC).", "HSE06 relaxation, in the main cell, 33 runs: 5 to 21 s each on one H100.", "r²SCAN relaxation, in the large cell: 27 s on 32 vCPUs (AMD EPYC).", "r²SCAN relaxation, in the large cell, 7 runs: 6 to 9 s each on one H100.", "PBE0 relaxation, in the main cell, 8 runs: 5 to 7 s each on one H100.", "PBE0 band edges, in the primitive cell (9 atoms): 12 s on 32 vCPUs (AMD EPYC)."]}